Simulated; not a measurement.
{"formula": "SnSi2S6", "space_group": "C2/c", "property": "effective masses", "method": {"name": "r²SCAN without spin–orbit coupling or phonons, as the bare bands' conductivity masses, averaged over each edge's carriers at 300 K", "program": "The DFT code and BoltzTraP2 26.3.1", "known_error": "In our tests against HSE06 with spin–orbit coupling, r²SCAN's mean masses were 8% off for the electrons of 12 semiconductors and 13% off for the holes of nine, which were mostly too light."}, "notes": ["A carrier's mass is the harmonic mean over directions.", "The distance to the next band is the least at one k-point, among the states within 0.1 eV of the edge.", "Coordinates of k are in the reciprocal axes of the conventional cell.", "The remaining notes are on the crystal's structure and ground state.", "The gap in r²SCAN is typically 20 to 30% too narrow, by our tests."], "values": {"electron_mass_mₑ": 1.1, "electron_masses_by_direction_mₑ": {"at 2° from the normal to the bc plane": 0.52, "along b": 1.4, "at 2° from c": 7.7}, "electron_density_of_states_mass_mₑ": 1.6, "effective_density_of_conduction_states_at_300_K_per_cm3": 5e+19, "conduction_bottom_at": "Γ", "distance_to_the_next_conduction_band_eV": 0.36, "hole_mass_mₑ": 1.3, "hole_masses_by_direction_mₑ": {"normal to the bc plane": 0.77, "along b": 1.1, "along c": 7.4}, "hole_density_of_states_mass_mₑ": 1.8, "effective_density_of_valence_states_at_300_K_per_cm3": 6.1e+19, "valence_top_at": "zone-boundary point k = (0, 1, 0)", "distance_to_the_next_valence_band_eV": 0.19}, "structure": {"cell": {"a": 12.803, "b": 12.849, "c": 5.873, "beta": 116.48}, "sites": [["Sn", "4e", 0, 0.2083, 0.25], ["Si", "8f", 0.2139, 0.4216, 0.3216], ["S", "8f", 0.1083, 0.0889, 0.6005], ["S", "8f", 0.1281, 0.2883, 0.1004], ["S", "8f", 0.1582, 0.4342, 0.6126]], "relaxed_in": "r²SCAN", "starting_structure": "a calculated one from the Alexandria database"}, "ground_state": {"method": "r²SCAN", "program": "dft", "energy_above_hull_meV_per_atom": 71, "magnetic_order": "none"}, "run_times": {"this_property": ["r²SCAN single point with band energies, 5 runs (18 atoms, 24 k-points): from 8 s (bands at 46 k-points) to 25 s (bands at 320 k-points) on 16 vCPUs (AMD EPYC), summing to 90 s.", "BoltzTraP2, band interpolation and Boltzmann transport (18 atoms, 5 bands, 556 irreducible k-points): 6 s on 4 vCPUs (AMD EPYC).", "Together these used 24 vCPU-minutes."]}}